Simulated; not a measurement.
{"formula": "LiGaUCl6", "space_group": "P-31c", "property": "magnetic ground state among collinear orders", "method": {"name": "r²SCAN+U (U = 1 eV on uranium)", "program": "dft", "known_error": "On oxides and halides of Ce and uranium we have tested it on only two measured magnets, which are too few to give its error."}, "notes": ["The moments are spins alone, and a site's is that within a sphere whose radius is about 0.4 of its atom's shortest bond.", "The values with spin–orbit coupling rest on a further run, with no atom moved and the spins started along c. All the others leave it out. A small change in an actinide's spin doesn't show that the coupling matters little.", "The moments on uranium are the spins alone, without the orbital moment, which opposes the spin and is usually as large or larger. The real moments on uranium, and their order, may be quite different, or they may vanish.", "In our tests on UO₂, CeO₂ and CeF₃, the gap in r²SCAN+U was about 1 to 3 eV too narrow (against the measured gaps in Chen and Kaltsoyannis, J. Phys. Chem. C 126, 11426, 2022; Lukens et al., Chemical Science, 2023; and Itoh et al., Journal of Luminescence, 2009).", "With spin–orbit coupling a gap in r²SCAN+U is usually too narrow, so it needn't be nearer the real one than the gap without."], "caution": "Some of these results are doubtful; see the notes after them.", "structure": {"cell": {"a": 6.716, "c": 13.089}, "sites": [["Li", "2c", "1/3", "2/3", 0.25], ["Ga", "2b", 0, 0, 0], ["U", "2d", "2/3", "1/3", 0.25], ["Cl", "12i", 0.0045, 0.3646, 0.1354]], "relaxed_in": "r²SCAN+U (U = 1 eV on uranium)", "starting_structure": "a calculated one from the Alexandria database"}, "values": {"magnetic_order": "ferromagnetic", "kind_of_order_is_decided_in_this_method": false, "net_moment_μB_per_formula_unit": 2.0, "magnetisation_T": 0.091, "site_moments_μB": {"U": 1.89}, "with_spin_orbit": {"sizes_of_spin_moments_μB": {"U": 1.77}, "net_spin_moment_μB_per_formula_unit": 1.9}, "without_it_on_the_same_k_points": {"sizes_of_spin_moments_μB": {"U": 1.89}, "net_spin_moment_μB_per_formula_unit": 2.0}, "list_of_orders": [{"order": "parallel spins", "energy_meV_per_magnetic_atom": 0}, {"order": "spins opposed in none of the U–U pairs at 6.72 Å and half at 7.61 Å", "energy_meV_per_magnetic_atom": 0.0}, {"order": "spins opposed in none of the U–U pairs at 6.72 Å and all at 7.61 Å", "energy_meV_per_magnetic_atom": 0.1}, {"order": "spins opposed in 2/3 of the U–U pairs at 6.72 Å and 2/3 at 7.61 Å", "energy_meV_per_magnetic_atom": 0.3}]}, "ground_state": {"method": "r²SCAN+U", "program": "dft", "energy_above_hull_meV_per_atom": 115}, "notes_on_the_results": {"notes": ["By their coarse meshes of k-points, the list's energies can be several meV off.", "The lowest orders that were compared lie within 1 meV per magnetic atom of each other, so in this method the crystal would order only below about 10 K, if at all, unless other pairs of spins couple more strongly.", "The magnetic order is undecided, since the lowest states are too close to rank with confidence. One of them has opposed spins and no net moment, and the values are for another.", "This is the lowest state found from seven collinear starts. The list's distances and energies, per U, are from rougher runs with fewer k-points, on the structure relaxed from parallel spins. The gap depends on the order: in r²SCAN+U and on the same k-points, another state, with opposed spins and no net moment, has a gap that is 0.12 eV wider. The list leaves out further states, from +0.4 up.", "The electrons with a U may settle in several states, and this is the lowest that a search found in this cell."]}}